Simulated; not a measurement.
{"formula": "Sr2Rh2Cu15", "space_group": "R-3m", "property": "optical response and colour of a metal", "method": {"name": "r²SCAN", "program": "dft", "known_error": "In our tests on 21 metals, its reflectance near 633 nm missed the measured one by 4 percentage points in the median, but by 19 to 28 in copper, TiN and AuAl₂, and in an earlier test by 38 in VN."}, "notes": ["The spectrum is that of independent particles, without local fields or spin–orbit coupling. The free electrons' damping isn't calculated, but taken as 0.1 eV. The transitions between bands are smeared by 0.1 eV, and their lifetimes, which would smooth peaks and dips, are left out.", "A reflectance is a flat surface's at normal incidence, and the colour is that of its mirror reflection in daylight. They and ε are means over polarisations. The film is free-standing and has that mean ε, and the sunlight is AM1.5G. The sphere is far smaller than the wavelength, and a value for a range is a mean over photon energy.", "r²SCAN puts the filled d bands of Cu too high, so any transitions from them begin too low, in a true metal by some tenths of an eV.", "The lowest plasmon is taken as the first energy at which ε₁ rises through zero with an ε₂ under 2, or under 5 if that zero is sharp."], "values": {"unscreened_plasma_energy_of_free_electrons_eV": 3.47, "least_unscreened_plasma_energy_over_polarisations_eV": 3.12, "polarisation_of_plasmon_and_onset": "along c", "lowest_plasmon_eV": null, "interband_onset_eV": null, "reflectance_percent": {"450 nm": 58, "550 nm": 63, "633 nm": 62, "650 nm": 63}, "permittivity_at_633_nm": {"ε1": -7.6, "ε2": 19}, "interband_ε2": {"0.5 eV": 110, "0.75 eV": 62, "1 eV": 41, "1.25 eV": 29, "1.5 eV": 25, "2 eV": 19, "3 eV": 11, "5 eV": 4.4}, "plasmonic_quality_−ε1/ε2_at_633_nm": 0.4, "colour_CIELAB": {"L*": 83, "a*": -2, "b*": 3, "C*": 4}, "sunlight_absorbed_by_an_opaque_piece_percent": 33, "daylight_through_a_10_nm_film_percent": 24, "width_of_hyperbolic_range_eV": 0.0, "absorption_of_a_small_sphere_in_water_um2_per_um3": {"400 to 700 nm": 18, "700 to 1350 nm": 4.7}, "mean_interband_ε2_from_800_to_2500_nm": 48}, "structure": {"cell": {"a": 8.637, "c": 12.527}, "sites": [["Sr", "6c", 0, 0, 0.3425], ["Rh", "6c", 0, 0, 0.1006], ["Cu", "9d", 0.5, 0, 0.5], ["Cu", "18f", 0.2871, 0, 0], ["Cu", "18h", 0.1639, 0.8361, 0.1785]], "relaxed_in": "r²SCAN", "starting_structure": "a calculated one from the Alexandria database"}, "ground_state": {"method": "r²SCAN", "program": "dft", "energy_above_hull_meV_per_atom": 54, "magnetic_order": "none"}, "notes_on_the_results": {"notes": ["The free electrons' plasma energy is 3.47 eV (3.1 across c and 4.1 along c). The plasmon is given for light polarised along c, where the crystal conducts best. That polarisation's ε₁ first rises through zero at 8.15 eV, but with an ε₂ of 2.3 that is too damped to count as a plasmon. With such a loss a zero counts only if its width is under a fifth of its energy, and this one's width is more than that energy. That polarisation has no plasmon up to 23 eV.", "For light polarised along c, the ε₂ of the transitions between bands is already over 1 at 0.3 eV, the lowest energy that is looked at, so no onset is given.", "At 633 nm, depending on the polarisation, it reflects 64% across c and 58% along c, a contrast of 6 points.", "The absorption of a small sphere of it in water has no strong, clear peak between 0.5 and 5 eV, but rises to 108 μm² per μm³ by 5 eV. The sphere's plasmon needs ε₁ near −3.5 and a small ε₂.", "From 7.87 eV to 8 eV, the highest that is looked at, ε₁ is negative for one polarisation and positive for another. But to count as hyperbolic it has to be larger in size than ε₂ in both, and no such range is 0.05 eV wide. Within that stretch it comes nearest at 7.99 eV, where ε is 0.07 + 2.0i across c and −0.11 + 2.2i along c."]}, "run_times": {"this_property": ["r²SCAN single point with independent-particle optics (19 atoms, 256 k-points, 103 empty bands, k·p interpolation between the k-points): 18 min on one H100 GPU."]}}